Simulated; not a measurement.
{"formula": "LiGaSe2", "space_group": "Pna2_1", "property": "relaxed structure and ground state", "method": {"name": "r²SCAN0", "program": "dft", "in_general": "The crystal is relaxed with density functional theory in a plane-wave PAW code, using r²SCAN0, a hybrid of r²SCAN with a quarter of exact exchange, with spin. DFT starts from a learned potential's guess (PET-MAD or PET-OMat) where that lies near the starting structure, and from the starting structure too where the guess goes far. A few collinear magnetic orders are tried wherever a moment survives, and the relaxation keeps the starting symmetry unless such an order lowers it. All this is at 0 K, for perfectly ordered crystals, without zero-point energy, spin–orbit coupling, a Hubbard U or long-range dispersion forces. Here r²SCAN relaxes each crystal first and searches its magnetic orders. r²SCAN0 then relaxes it again on a coarser k-mesh, and its energy is corrected to the usual mesh by the change that r²SCAN shows between the two. In HSE06, where we tested it, that leaves an error of about 2 meV per atom in an insulator, and up to 20 in a metal. Where both functionals give a crystal no moments and a gap of over 0.15 eV, and r²SCAN shows that the coarser mesh displaces its structure, that is corrected in the same way.", "caveats": ["r²SCAN0 is meant for wide gaps. In our tests, those that it put under 5 eV were 0.8 eV too wide on average."]}, "values": {"volume_Å3_per_atom": 23.14, "density_g_per_cm3": 4.21, "formation_energy_eV_per_atom": -1.143, "band_gap_eV": 4.25, "least_direct_gap_eV": 4.25, "magnetic_order": "none"}, "structure": {"cell": {"a": 6.846, "b": 8.247, "c": 6.557}, "sites": [["Li", "4a", 0.0872, 0.122, 0], ["Ga", "4a", 0.0728, 0.626, 0.0032], ["Se", "4a", 0.0661, 0.6179, 0.3702], ["Se", "4a", 0.094, 0.1352, 0.3877]], "relaxed_in": "r²SCAN0", "starting_structure": "a measured one from the Crystallography Open Database", "before_relaxation": {"space_group": "Pna2_1", "cell": {"a": 6.832, "b": 8.237, "c": 6.535}, "sites": [["Li", "4a", 0.09, 0.122, 0], ["Ga", "4a", 0.073, 0.6259, 0.0049], ["Se", "4a", 0.0661, 0.6186, 0.3727], ["Se", "4a", 0.0936, 0.1348, 0.3884]]}}, "measured": ["Measured at an unlisted temperature: a = 6.832 Å, b = 8.237 Å and c = 6.535 Å (Isaenko et al., Crystal Research and Technology 38, 379, 2003; COD 1531591). The relaxed volume is 0.7% larger. In the measured cell, the relaxed fractional coordinates put every atom within 0.03 Å of its measured place."], "notes_on_the_results": {"notes": ["Relaxed LiGaSe₂: space group Pna2_1, 16 atoms in the primitive cell, 23.14 Å³ per atom, 4.21 g/cm³", "Neighbours: Li has 4 Se (1 at 2.52, 2 at 2.54 and 1 at 2.56 Å) [LiSe₄ tetrahedron, angles 107 to 114°]. Ga has 4 Se (1 at 2.39, 2 at 2.40 and 1 at 2.41 Å) [GaSe₄ tetrahedron]. Se1 has 2 Ga at 2.39 and 2.41 Å and 2 Li at 2.52 and 2.54 Å. Se2 has 2 Ga at 2.40 Å and 2 Li at 2.54 and 2.56 Å. The shortest Li–Ga distance is 3.90 Å and Ga–Ga 3.99 Å.", "Formation energy: −1.143 eV per atom, from bcc Li (space group Im-3m), α-Ga (space group Cmce) and trigonal Se (space group P3_121).", "Magnetism: no moments.", "r²SCAN had relaxed the crystal to 23.45 Å³ per atom.", "Band gap (r²SCAN0): 4.25 eV, direct, at Γ. On this structure r²SCAN's gap is 2.82 eV, and direct. r²SCAN0 is meant for wide gaps. In our tests, those that it put under 5 eV were 0.8 eV too wide on average."]}, "run_times": {"this_calculation": ["r²SCAN single point, 4 runs (16 atoms): from 24 s (3×3×3 k-mesh) to 62 s (36 k-points, spin-polarised) on 4 vCPUs (AMD EPYC), summing to 2.9 min.", "r²SCAN relaxation (16 atoms, 36 k-points, 4 steps): 9 s on 16 vCPUs (AMD EPYC).", "r²SCAN0 relaxation (16 atoms, 3×3×3 k-mesh, 5 steps): 89 s on 16 vCPUs (AMD EPYC).", "r²SCAN single point with band energies (16 atoms, 36 k-points, bands at 66 k-points): 15 s on 16 vCPUs (AMD EPYC).", "r²SCAN single point with band energies (16 atoms, 36 k-points, bands at 4 k-points): 34 s on 4 vCPUs (AMD EPYC).", "r²SCAN0 single point with band energies (16 atoms, 36 k-points, bands at 1 k-point): 78 s on 16 vCPUs (Intel Xeon).", "Together these used 65 vCPU-minutes."]}}